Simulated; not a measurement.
{"formula": "KCdB3O6", "space_group": "C2/c", "property": "elastic stiffness", "method": {"name": "r²SCAN, from the stresses under strains of about 1% with the atoms relaxed, at 0 K", "program": "dft", "known_error": "In our tests of r²SCAN on semiconductors and insulators without moments, the bulk modulus was typically 6% from the measured one (167 crystals), and the shear modulus 4%, mostly too high (57)."}, "notes": ["The constants are the independent ones, in Voigt's notation, with x along a and y in the plane of a and b.", "The first three moduli are a polycrystal's, as Hill's means of Reuss's and Voigt's bounds, and they give the sound speeds and the Debye temperature. The hydrostatic bulk modulus is a single crystal's, in the limit of zero pressure. The minimum conductivity is Cahill's estimate of what vibrations alone would carry in the same solid fully disordered, at high temperature, and isn't the crystal's.", "An elastically stable crystal can still have unstable vibrations.", "The remaining notes are on the crystal's structure and ground state.", "The gap in r²SCAN is typically 20 to 30% too narrow, by our tests."], "caution": "Some of these results are doubtful; see the notes after them.", "values": {"bulk_modulus_GPa": 45.1, "shear_modulus_GPa": 12.2, "young_modulus_GPa": 33.5, "poisson_ratio": 0.38, "elastically_stable": true, "elastic_constants_GPa": {"C11": 93.6, "C12": 51.1, "C13": 27.0, "C22": 98.2, "C23": 26.7, "C33": 47.3, "C44": 6.4, "C55": 12.1, "C66": 18.0, "C15": 19.1, "C25": 4.4, "C35": -2.1, "C46": 6.4}, "density_g_per_cm3": 3.26, "hydrostatic_bulk_modulus_GPa": 40.3, "bulk_modulus_bounds_GPa": [40.3, 49.9], "shear_modulus_bounds_GPa": [8.1, 16.3], "universal_anisotropy_index": 5.3, "bulk_over_shear_modulus": 3.7, "young_moduli_along_x_y_z_GPa": [35.2, 64.6, 31.8], "linear_compressibilities_along_x_y_z_per_TPa": [6.19, 3.12, 15.5], "longitudinal_sound_speed_km_per_s": 4.34, "transverse_sound_speed_km_per_s": 1.93, "mean_sound_speed_km_per_s": 2.18, "debye_temperature_K": 276, "minimum_lattice_thermal_conductivity_W_per_m_K": 0.83}, "structure": {"cell": {"a": 7.203, "b": 13.276, "c": 12.466, "beta": 106.78}, "sites": [["K", "8f", 0.0767, 0.2427, 0.1314], ["Cd", "8f", 0.0523, 0.426, 0.6226], ["B", "8f", 0.1233, 0.1928, 0.6262], ["B", "8f", 0.1562, 0.0789, 0.9118], ["B", "8f", 0.1717, 0.0113, 0.6561], ["O", "8f", 0.0294, 0.0018, 0.3799], ["O", "8f", 0.0774, 0.1752, 0.9119], ["O", "8f", 0.1521, 0.4333, 0.0615], ["O", "8f", 0.1999, 0.2833, 0.6277], ["O", "8f", 0.2105, 0.432, 0.8166], ["O", "8f", 0.2431, 0.1094, 0.6631]], "relaxed_in": "r²SCAN", "starting_structure": "a measured one from the Crystallography Open Database"}, "ground_state": {"method": "r²SCAN", "program": "dft", "energy_above_hull_meV_per_atom": 15, "magnetic_order": "none"}, "notes_on_the_results": {"notes": ["The crystal is so anisotropic that its polycrystal's shear modulus, and what follows from that, is only a rough guide."]}, "run_times": {"this_property": ["r²SCAN relaxation in a fixed cell for the elastic constants, 2 runs (44 atoms, 45 k-points): 80 s (3 steps) and 3.2 min (5 steps) on 4 vCPUs (Intel Xeon).", "r²SCAN relaxation in a fixed cell for the elastic constants, 6 runs (44 atoms, 45 k-points): from 23 s (5 steps) to 58 s (6 steps) on 16 vCPUs, summing to 4.0 min.", "r²SCAN relaxation in a fixed cell for the elastic constants (44 atoms, 45 k-points, 6 steps): 5 s on one H100 GPU.", "Together these used 82 vCPU-minutes and 5 s of an H100."]}}